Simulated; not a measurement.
{"conductor": "Ir (fcc)", "boundary": "Σ41 (443)[1-10] symmetric tilt boundary", "disorientation_deg": 55.9, "series": ["The resistance of grain boundaries in Ir (fcc): symmetric tilt about [1-10]", "The resistance of the Σ41 (443)[1-10] symmetric tilt boundary in cubic conductors"], "method": "Landauer transmission at zero bias between two semi-infinite perfect crystals, from plane-wave PAW DFT in our DFT code, in r²SCAN, PBEsol, LAK (the meta-GGA of Lebeda, Aschebrock and Kümmel) and PBEsol+SOC (with spin–orbit coupling), all on one structure. The junction's potential comes from a slab of 186 atoms, with about 15 Å or more of each crystal, k-points that span 38 Å or more, a Gaussian smearing of 0.1 eV and no search for lower electronic states. In r²SCAN, PBEsol and LAK the program then solved that slab again with Fermi–Dirac occupations at 300 K, on k-points that it chose for an error of 1% in the resistance (108 inequivalent ones in r²SCAN, where the table of runs counts the first run's). Each crystal's potential comes from a bulk run of its own. The plane waves fade out smoothly around 570 eV in r²SCAN, 330 eV in PBEsol, 570 eV in LAK and 330 eV in PBEsol+SOC. The conductance per area, G, is averaged over the electrons' energies at 300 K, with the atoms at rest, and is summed over 247 inequivalent k-points in r²SCAN, which the program refined. With G₁ and G₂ the perfect crystals' ballistic conductances, the specific resistance is 1/G − (1/G₁ + 1/G₂)/2, a formula that takes the arriving electrons' directions to be randomised. 1 fΩ m² is 10⁻¹⁵ Ω m². In PBEsol+SOC we left out the program's second self-consistent run, at 300 K and on refined k-points.", "structure_found_by": "The clean boundary is flat, ordered and at 0 K. 2,165 trials on interatomic potentials, ranked by the learned potential PET-MAD, proposed its forms. r²SCAN relaxed the best in a periodic bicrystal, whose boundaries are about 14 Å apart, and this is the lowest that ended soundly, or the simplest that ties with it. It was then set between two perfect crystals at r²SCAN's lattice, which were held at the offset of that bicrystal's grains, and r²SCAN relaxed the 26 Å between them again, in a slab with about 7 Å or more of each.", "tests": "On 15 ordered grain boundaries in 11 conductors, 25 Å of each crystal in the slab changed the resistance by at most 0.5%. Relaxing a region about 10 Å thicker around each of those boundaries changed its resistance by at most 2%. As a second code, SIESTA with TBtrans repeated 200 of our smaller ordered boundaries in PBEsol, on the same structures and by the same formula. Of those, 95 had a guest, and 183 were drawn at random. It gave no result on 2 more. Our DFT code's whole resistance differed from SIESTA's by a median 1.3%, and by at most 20%.", "lab_check": "This method missed its lab check. As a share of what measured polycrystals show for each boundary crossed, which is itself uncertain by up to twofold, the median resistance of clean coincidence boundaries was about 90% in Al, 20% in Cu and 20% in Ni. Against less certain measurements it was about 50% in Au and 80% in Mo. Aluminium's coherent twin resisted 9 times as much as in its one measurement, in each of two programs. Earlier studies by this method missed too, as real boundaries in bulk metals resisted more than the calculated ones.", "doubts": ["Some of these results are doubtful; see the notes after them."], "results": {"r²SCAN": {"specific_resistance_fOhm_m2": 0.51, "conductance_per_fOhm_m2": 0.9671, "perfect_crystal's_ballistic_conductance_per_fOhm_m2": 1.91, "percent_of_channels_reflected": 49.3, "program's_estimate_of_the_k_sum's_error_in_the_conductance_percent": 0.7}, "PBEsol": {"specific_resistance_fOhm_m2": 0.505, "conductance_per_fOhm_m2": 0.977, "perfect_crystal's_ballistic_conductance_per_fOhm_m2": 1.93, "percent_of_channels_reflected": 49.3, "program's_estimate_of_the_k_sum's_error_in_the_conductance_percent": 0.7}, "LAK": {"specific_resistance_fOhm_m2": 0.528, "conductance_per_fOhm_m2": 0.9436, "perfect_crystal's_ballistic_conductance_per_fOhm_m2": 1.88, "percent_of_channels_reflected": 49.8, "program's_estimate_of_the_k_sum's_error_in_the_conductance_percent": 0.8}, "PBEsol+SOC": {"specific_resistance_fOhm_m2": 0.56, "conductance_per_fOhm_m2": 0.9039, "perfect_crystal's_ballistic_conductance_per_fOhm_m2": 1.83, "percent_of_channels_reflected": 50.6, "program's_estimate_of_the_k_sum's_error_in_the_conductance_percent": 0.7}}, "range_across_methods_as_percent_of_their_mean": 10.5, "resistivity_that_one_such_boundary_across_a_line_every_10_nm_would_add_uOhm_cm": {"r²SCAN": 5.1, "PBEsol": 5.05, "LAK": 5.28, "PBEsol+SOC": 5.6}, "copper_calculated_likewise": {"boundary": "Σ41 (443)[1-10] symmetric tilt boundary", "specific_resistance_fOhm_m2": {"r²SCAN": 0.14, "PBEsol": 0.14, "LAK": 0.143}, "this_boundary's_over_that": {"r²SCAN": 3.6, "PBEsol": 3.6, "LAK": 3.7}}, "the_boundary": {"about": "In r²SCAN, for the clean boundary in the periodic bicrystal. A bond joins atoms within 3.28 Å. An atom is disturbed if its neighbours lie, as a root mean square, over a tenth of the shortest bond from their places in either grain.", "lattice_constants_A": [3.845, 3.845, 3.845], "energy_J_m2": 1.471, "excess_volume_A3_per_A2": 0.22, "repeat's_area_A2": 47.3, "the_boundary's_plane_is": "a glide plane", "disturbed_atoms_per_nm2": 38.0, "net_bonds_missing_per_nm2": 21.1, "shortest_distances_A": {"bicrystal": {"Ir–Ir": 2.47}, "bulk": {"Ir–Ir": 2.72}}}, "its_electrons": {"method": "r²SCAN", "percent_reflected_at_0.15_eV_below_the_Fermi_level_at_it_and_0.15_eV_above": [50, 49, 49], "least_and_most_Bader_charge_e": {"between_the_crystals": {"Ir": [-0.04, 0.04]}, "in_the_lower_crystal": {"Ir": 0.0}}}, "structure": {"repeat_in_the_plane_A": [[2.7188, 0.0, 0.0], [0.0, 17.4089, 0.0]], "lower_crystal": {"fills_the_heights_below_A": 0.711, "vectors_A": [[-2.7188, 0.0, 0.0], [0.0, -17.4089, 0.0], [1.3594, 2.3353, 0.3002]], "atoms_A": [["Ir", 0.0, 4.352, 6.866]]}, "atoms_between_A": [["Ir", 0.0, 9.865, 0.866], ["Ir", 1.359, 12.199, 1.169], ["Ir", 0.0, 14.537, 1.456], ["Ir", 1.359, 16.88, 1.753], ["Ir", 0.0, 1.81, 2.062], ["Ir", 1.359, 4.146, 2.372], ["Ir", 0.0, 6.478, 2.668], ["Ir", 1.359, 8.804, 2.97], ["Ir", 0.0, 11.13, 3.277], ["Ir", 1.359, 13.477, 3.557], ["Ir", 0.0, 15.822, 3.842], ["Ir", 1.359, 0.749, 4.151], ["Ir", 0.0, 3.093, 4.476], ["Ir", 1.359, 5.431, 4.784], ["Ir", 0.0, 7.753, 5.085], ["Ir", 1.359, 10.064, 5.404], ["Ir", 0.0, 12.414, 5.656], ["Ir", 1.359, 14.76, 5.934], ["Ir", 0.0, 17.092, 6.238], ["Ir", 1.359, 2.014, 6.551], ["Ir", 0.0, 4.363, 6.88], ["Ir", 1.359, 6.711, 7.213], ["Ir", 0.0, 9.001, 7.528], ["Ir", 1.359, 11.352, 7.749], ["Ir", 0.0, 13.714, 8.015], ["Ir", 1.359, 16.03, 8.334], ["Ir", 0.0, 0.936, 8.635], ["Ir", 1.359, 3.274, 8.947], ["Ir", 0.0, 5.636, 9.28], ["Ir", 1.359, 7.915, 9.804], ["Ir", 0.0, 10.327, 9.865], ["Ir", 1.359, 12.708, 10.056], ["Ir", 0.0, 14.95, 10.461], ["Ir", 1.359, 17.274, 10.726], ["Ir", 0.0, 2.188, 11.038], ["Ir", 1.359, 4.487, 11.3], ["Ir", 1.359, 11.127, 12.046], ["Ir", 0.0, 8.817, 12.097], ["Ir", 1.359, 6.627, 12.514], ["Ir", 1.359, 13.89, 12.587], ["Ir", 0.0, 16.199, 12.846], ["Ir", 1.359, 1.098, 13.131], ["Ir", 0.0, 3.453, 13.384], ["Ir", 0.0, 12.157, 14.079], ["Ir", 1.359, 9.803, 14.332], ["Ir", 0.0, 7.495, 14.617], ["Ir", 1.359, 5.186, 14.875], ["Ir", 1.359, 15.331, 14.948], ["Ir", 0.0, 0.113, 15.365], ["Ir", 1.359, 2.423, 15.417], ["Ir", 1.359, 13.192, 16.163], ["Ir", 0.0, 10.892, 16.425], ["Ir", 1.359, 8.569, 16.737], ["Ir", 0.0, 6.246, 17.001], ["Ir", 1.359, 4.003, 17.407], ["Ir", 0.0, 1.623, 17.598], ["Ir", 1.359, 16.619, 17.659], ["Ir", 0.0, 14.34, 18.182], ["Ir", 1.359, 11.978, 18.515], ["Ir", 0.0, 9.64, 18.827], ["Ir", 1.359, 7.325, 19.129], ["Ir", 0.0, 5.01, 19.447], ["Ir", 1.359, 2.648, 19.714], ["Ir", 0.0, 0.297, 19.935], ["Ir", 1.359, 15.416, 20.249], ["Ir", 0.0, 13.068, 20.582], ["Ir", 1.359, 10.718, 20.911], ["Ir", 0.0, 8.388, 21.224], ["Ir", 1.359, 6.055, 21.529], ["Ir", 0.0, 3.709, 21.807], ["Ir", 1.359, 1.359, 22.059], ["Ir", 0.0, 16.457, 22.378], ["Ir", 1.359, 14.135, 22.679], ["Ir", 0.0, 11.798, 22.987], ["Ir", 1.359, 9.453, 23.312], ["Ir", 0.0, 7.117, 23.621], ["Ir", 1.359, 4.772, 23.906], ["Ir", 0.0, 2.425, 24.186], ["Ir", 1.359, 0.1, 24.492], ["Ir", 0.0, 15.182, 24.794], ["Ir", 1.359, 12.851, 25.09], ["Ir", 0.0, 10.514, 25.401], ["Ir", 1.359, 8.176, 25.71], ["Ir", 0.0, 5.832, 26.006], ["Ir", 1.359, 3.495, 26.294], ["Ir", 0.0, 1.16, 26.597]], "upper_crystal": {"fills_the_heights_above_A": 26.752, "vectors_A": [[2.7188, 0.0, 0.0], [0.0, 17.4089, 0.0], [-1.3594, -2.3353, 0.3002]], "atoms_A": [["Ir", 0.0, 13.057, 20.597]]}}, "notes_on_the_results": {"doubts": ["Few or none of the search's random starts led straight to this form, so a lower one may well exist."]}, "run_times": ["r²SCAN relaxation between two leads, in our DFT code (132 atoms): 26 s on one H200.", "r²SCAN transmission in our DFT code (186 atoms): 1,332 s on one H200.", "PBEsol transmission in our DFT code (186 atoms): 330 s on one H200.", "LAK transmission in our DFT code (186 atoms): 751 s on one H200.", "transmission in our DFT code, with no result as it passed its time limit: 7,204 s on one H200.", "PBEsol+SOC transmission in our DFT code, in which at least one calculation stopped for want of memory: 269 s on 32 vCPUs (AMD EPYC).", "PBEsol+SOC transmission in our DFT code (186 atoms): 461 s on one H200."]}